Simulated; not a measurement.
{"formula": "CoSb2O6", "space_group": "P321", "property": "magnetic ground state among collinear orders", "method": {"name": "r²SCAN+U (U = 2.3 eV on Co)", "program": "dft", "known_error": "On oxides and halides with a U in our tests, it told rightly whether a magnet has a net moment or is an antiferromagnet in 158 of 184, missed measured ordered moments by 0.3 μB on average, and gave an order to 10 of 11 that really have none. Its competing phases and elements may have used any of our builds. Put on one zero, their energies agreed within 0.13 meV per atom in nine of ten, but about one magnetic run in fifty ended in another state."}, "notes": ["The moments are spins alone, and a site's is that within a sphere whose radius is about 0.4 of its atom's shortest bond.", "A label such as Co1 counts that element's sites, in the structure's order.", "The values with spin–orbit coupling rest on a further run, with no atom moved and the spins started along c. All the others leave it out.", "In our tests on oxides, the gap in r²SCAN with a U missed measured ones by 0.5 eV on average, and was about as often too wide as too narrow."], "caution": "Some of these results are doubtful; see the notes after them.", "structure": {"cell": {"a": 8.758, "c": 4.451}, "sites": [["Co", "1a", 0, 0, 0], ["Co", "2d", "1/3", "2/3", 0.4965], ["Sb", "3e", 0.3499, 0, 0], ["Sb", "3f", 0.684, 0, 0.5], ["O", "6g", 0.1068, 0.2298, 0.2378], ["O", "6g", 0.1037, 0.5638, 0.2541], ["O", "6g", 0.2152, 0.4368, 0.7394]], "relaxed_in": "r²SCAN+U (U = 2.3 eV on Co)", "starting_structure": "a calculated one from the Alexandria database"}, "values": {"magnetic_order": "ferrimagnetic", "kind_of_order_is_decided_in_this_method": false, "net_moment_μB_per_formula_unit": 1.0, "magnetisation_T": 0.12, "site_moments_μB": {"Co1": 2.59, "Co2": [2.59, -2.59], "O1": 0.03, "O2": [0.03, -0.03], "O3": [0.04, -0.04]}, "with_spin_orbit": {"sizes_of_spin_moments_μB": {"Co": 2.59}, "net_spin_moment_μB_per_formula_unit": 1.0}, "without_it_on_the_same_k_points": {"sizes_of_spin_moments_μB": {"Co": 2.59}, "net_spin_moment_μB_per_formula_unit": 1.0}, "list_of_orders": [{"order": "the ground state's order (spins opposed in none of the Co1–Co1 pairs at 4.45 Å, all of the Co2–Co2 pairs at 5.06 Å and half of the Co1–Co2 pairs at 5.52 Å)", "energy_meV_per_magnetic_atom": -2.2}, {"order": "spins opposed in none of the Co1–Co1 pairs at 4.45 Å, 2/3 of the Co2–Co2 pairs at 5.06 Å and 2/3 of the Co1–Co2 pairs at 5.52 Å", "energy_meV_per_magnetic_atom": -1.8}, {"order": "spins opposed in none of the Co1–Co1 pairs at 4.45 Å, 2/3 of the Co2–Co2 pairs at 5.06 Å and 1/3 of the Co1–Co2 pairs at 5.52 Å", "energy_meV_per_magnetic_atom": -1.7}, {"order": "spins opposed in all of the Co1–Co1 pairs at 4.45 Å, none of the Co2–Co2 pairs at 5.06 Å and half of the Co1–Co2 pairs at 5.52 Å", "energy_meV_per_magnetic_atom": -1.6}, {"order": "parallel spins", "energy_meV_per_magnetic_atom": 0}]}, "ground_state": {"method": "r²SCAN+U", "program": "dft", "energy_above_hull_meV_per_atom": 77}, "notes_on_the_results": {"notes": ["By their coarse meshes of k-points, the list's energies can be several meV off.", "The crystal lies 77 meV per atom above another structure of this formula, a measured one (COD 1530639) in space group P4_2/mnm.", "The magnetic order is undecided, since the lowest states are too close to rank with confidence. One of them has opposed spins and no net moment, and the values are for another. Spins are parallel out to 4.45 Å, and opposed in all of the Co2–Co2 pairs at 5.06 Å and in half of the Co1–Co2 pairs at 5.52 Å.", "This is the lowest state found from 11 collinear starts. The list's distances and energies, per Co, are from rougher runs with fewer k-points, on the structure relaxed from parallel spins. With the full k-points, and relaxed only where that promised a gain, this state lies 2.2 meV per Co below parallel spins. Relaxing this order promised next to no gain, so its structure is the one to which the parallel start relaxed. The gap depends on the order: in r²SCAN+U and on the same k-points, another state, with opposed spins and no net moment, has a gap that is 0.06 eV narrower. The list leaves out further states, from −1.3 up.", "The electrons with a U may settle in several states, and this is the lowest that a search found in this cell."]}}